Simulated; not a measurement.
{"formula": "Tl3SmY2Se6", "space_group": "C2/m", "property": "electric field gradients and quadrupole couplings", "method": {"name": "r²SCAN+rVV10", "program": "our DFT code", "known_error": "In our tests on 74 crystals, 83 quadrupole couplings of various elements lay typically 10% from the measured ones, and within 25% four times in five, though small ones can be far off."}, "notes": ["The gradients are for atoms at rest. Vzz is the tensor's principal value of largest size. A site's number counts its element's sites in the structure's order.", "Spin–orbit coupling is left out, which can move the gradients at and beside Tl. In our tests it moved some heavy elements' by next to nothing, and Bi's in Bi₂Se₃ by over half.", "We haven't compared a gradient at Tl1 and Tl2 with measurement, so the known error doesn't cover it.", "The remaining notes are on the crystal's structure and ground state.", "Sm is calculated as trivalent, with its 4f electrons held in the core, so their moment and levels are left out. Its PAW file is pslibrary's, regenerated with an added f projector that was set by agreement with VASP.", "Sm's empty 4f level may really lie below the conduction band, and narrow the gap.", "The gap in r²SCAN+rVV10 is typically 20 to 30% too narrow, by our tests.", "The ground state's values with spin–orbit coupling are our DFT code's without it, plus the changes that VASP finds in r²SCAN, since our DFT code can't add it with our PAW files that hold 4f electrons in the core."], "structure": {"cell": {"a": 7.218, "b": 12.5, "c": 8.054, "beta": 107.38}, "sites": [["Tl", "2a", 0, 0, 0], ["Tl", "4g", 0, 0.3346, 0], ["Sm", "2d", 0, 0.5, 0.5], ["Y", "4h", 0, 0.1668, 0.5], ["Se", "4i", 0.2307, 0, 0.7068], ["Se", "8j", 0.2384, 0.331, 0.7082]], "relaxed_in": "r²SCAN+rVV10", "starting_structure": "a calculated one from the Alexandria database"}, "values": {"sites": {"Tl1": {"Vzz_1e21_V_per_m2": -6.22, "asymmetry": 0.17}, "Tl2": {"Vzz_1e21_V_per_m2": -5.99, "asymmetry": 0.12}, "Sm": {"Vzz_1e21_V_per_m2": null}, "Y": {"Vzz_1e21_V_per_m2": 0.63, "asymmetry": 0.26}, "Se1": {"Vzz_1e21_V_per_m2": 2.39, "asymmetry": 0.28, "Vzz_axis": "at 54° to its shortest bond (to Y)"}, "Se2": {"Vzz_1e21_V_per_m2": 2.54, "asymmetry": 0.24, "Vzz_axis": "at 54° to its shortest bond (to Y)"}}}, "ground_state": {"method": "r²SCAN+rVV10", "program": "our DFT code", "energy_above_hull_meV_per_atom": 1, "magnetic_order_without_4f_moments": "none"}, "notes_on_the_results": {"notes": ["In 10²¹ V/m², Vzz comes out as +2.35 (asymmetry 0.18) at Sm. That isn't given as a value, since the 4f electrons are frozen as a round shell, which leaves out their own gradient.", "By Löwdin's projections, Se1's p orbital along the axis of Vzz holds 1.54 electrons, and the two across it 1.58 each on average; Se2's p orbital along the axis of Vzz holds 1.54 electrons, and the two across it 1.58 each on average. These counts move charge from anions to cations, so they compare only between sites with like neighbours, and to about 0.03 electron. In our tests an imbalance of under 0.2 electron followed the gradient poorly."]}, "run_times": {"this_property": ["Our DFT code, r²SCAN+rVV10 single point with electric field gradients (12 atoms, 108 k-points): 15 s on 16 vCPUs (Intel Xeon).", "Our DFT code, r²SCAN+rVV10 single point (12 atoms, 108 k-points): 18 s on 16 vCPUs (Intel Xeon).", "Together these used 8.8 vCPU-minutes."]}}